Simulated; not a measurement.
{"material": "amorphous Al₀.₇Be₀.₃O₁.₃₅ on 4H-SiC", "family": "amorphous insulators on GaN and silicon carbide", "design": {"channel": "4H-SiC", "host": "Al", "guest": "Be", "share": 0.3, "nitrogen": 0}, "what": "one cell of amorphous Al₀.₇Be₀.₃O₁.₃₅", "formula": "Al40Be17O77", "method": "Quenched from the melt with the learned potential PET-MAD, which also gave the vibrations, and relaxed with its cell in r²SCAN (our DFT code). The gap with vibrations is from one snapshot, so its difference from the gap at rest is noisy. A gap is at Γ. It passes over one filled level for every 20 anions, and up to as many empty ones that are spread over fewer than ten atoms. Our DFT code is version 0.2.0, and VASP is version 6.6.1, in our patched build r10. PET-MAD gives forces in two ways, as the gradient of its energy and by a quicker direct prediction, which needn't agree with it. This cell was quenched with the gradient, and the glasses in the method's own check against measurements with the direct forces. The optical permittivity is from r²SCAN in VASP.", "check_against_measurements": {"summary": "Barriers for holes were compared with 18 photoemission values from three groups, mostly of simple oxides on GaN. A change of insulator within one group's values was 0.63 eV off, against 1.03 eV for predicting no change, but among the metal oxides alone it was hardly better than predicting no change. Barriers for electrons failed the same check (1.6 eV off, no better than no change), and oxynitrides, the interface's own dipole and the other properties are unchecked.", "properties": {"barrier for holes": {"bar": "missed, with an error in a change of 0.63 eV, where 0.5 was allowed and predicting no change gives 1.03", "least_change_taken_as_resolved": "0.65 eV"}}, "failed": {"barrier for electrons": "an error in a change of 1.63 eV, against a bar of 0.50 and 1.60 for predicting no change"}}, "known_limit": "Against 12 measured cases on GaN and SiC, ten of this method's conduction edges were within about 0.8 eV, as often high as low. MgO's was about 3 eV too low, and that of an oxide of Al and Ti 1.5 eV too high. So a change in the barrier for electrons between insulators was no better than predicting none.", "caveats": ["By our own rule, a cell is partly crystallised if its cations' strongest Bragg peak is over half a perfect crystal's. Glassy ones have 0.15 to 0.4 of it, and some lie between.", "The hybrid's gaps of these glasses can miss those of real films by about 2 eV either way. Silica's is 9.9 eV against a measured 8.9 (Afanas'ev and Stesmans, 2000), and MgO's barriers on GaN are 2.3 eV for holes and 0.1 for electrons, against a measured 1.2 and 2.8 (Supardan and colleagues, 2019)."], "quench_ps": 13.8, "partly_crystallised": false, "density_g_cm3": 2.714, "optical_permittivity_zz": 2.569, "gap_ev": {"r2scan": 4.552, "hse06": 5.664, "dielectric_dependent_pbe0": 7.8, "dielectric_dependent_pbe0_with_vibrations": 7.546}, "cations": {"Al": {"anions_around": 4.425, "median_bond_angstrom": 1.8}, "Be": {"anions_around": 3.471, "median_bond_angstrom": 1.594}}, "largest_force_left_ev_angstrom": 0.042, "structure_from_learned_potential": {"lattice_angstrom": [[11.478, 0.0, 0.0], [0.0, 11.478, 0.0], [0.0, 0.0, 11.478]], "sites_fractional": [["Al", 0.5848, 0.9787, 0.4146], ["O", 0.7138, 0.0574, 0.3647], ["O", 0.2865, 0.6564, 0.2225], ["Al", 0.2087, 0.1501, 0.9986], ["O", 0.7807, 0.3788, 0.3744], ["O", 0.6812, 0.5943, 0.3423], ["O", 0.0564, 0.2479, 0.7548], ["O", 0.2796, 0.7534, 0.4233], ["Al", 0.7301, 0.7795, 0.8421], ["Al", 0.137, 0.1197, 0.7223], ["O", 0.5114, 0.9434, 0.0113], ["O", 0.8643, 0.1692, 0.4531], ["O", 0.3502, 0.0839, 0.985], ["O", 0.9672, 0.3525, 0.1381], ["Al", 0.5983, 0.3106, 0.9932], ["O", 0.0659, 0.8765, 0.4737], ["O", 0.2638, 0.8666, 0.8803], ["Al", 0.5815, 0.8884, 0.6758], ["Be", 0.2853, 0.3051, 0.3107], ["O", 0.8748, 0.3516, 0.5969], ["O", 0.1372, 0.0725, 0.8843], ["O", 0.2547, 0.8136, 0.657], ["Al", 0.4752, 0.5164, 0.0207], ["Al", 0.4177, 0.1015, 0.6132], ["Be", 0.5721, 0.5479, 0.4106], ["Al", 0.8051, 0.033, 0.7315], ["Al", 0.993, 0.8347, 0.2851], ["Al", 0.367, 0.5494, 0.702], ["O", 0.5975, 0.781, 0.1793], ["O", 0.1373, 0.1231, 0.1377], ["Al", 0.269, 0.8075, 0.261], ["O", 0.1408, 0.8861, 0.2431], ["Al", 0.4739, 0.3227, 0.2349], ["O", 0.5779, 0.4243, 0.4698], ["Be", 0.6551, 0.3487, 0.3896], ["O", 0.4705, 0.8083, 0.5834], ["Al", 0.6423, 0.14, 0.2276], ["O", 0.2287, 0.0614, 0.3726], ["O", 0.4602, 0.6226, 0.403], ["Al", 0.8594, 0.2605, 0.0785], ["Be", 0.2062, 0.1449, 0.4893], ["O", 0.0212, 0.1886, 0.3173], ["Al", 0.0165, 0.9767, 0.5722], ["Al", 0.2149, 0.4106, 0.0693], ["Be", 0.9469, 0.2232, 0.8439], ["Be", 0.9948, 0.186, 0.4529], ["Be", 0.8673, 0.4023, 0.4775], ["O", 0.655, 0.3545, 0.708], ["O", 0.343, 0.8564, 0.1189], ["O", 0.7328, 0.1615, 0.6695], ["O", 0.2163, 0.2968, 0.9764], ["Al", 0.8668, 0.1074, 0.31], ["Al", 0.3289, 0.5635, 0.3401], ["O", 0.8794, 0.7445, 0.856], ["O", 0.3549, 0.428, 0.5983], ["O", 0.8669, 0.9894, 0.5957], ["O", 0.9577, 0.7728, 0.125], ["Be", 0.9802, 0.4972, 0.0999], ["O", 0.7327, 0.8029, 0.9963], ["O", 0.6415, 0.9821, 0.5611], ["O", 0.085, 0.6565, 0.5561], ["Al", 0.2271, 0.4011, 0.5162], ["Be", 0.9238, 0.677, 0.2145], ["O", 0.5342, 0.0252, 0.2517], ["O", 0.5773, 0.1809, 0.0878], ["O", 0.3256, 0.5192, 0.0469], ["O", 0.0372, 0.6852, 0.3083], ["Be", 0.6047, 0.2223, 0.7345], ["O", 0.9048, 0.0933, 0.8181], ["Al", 0.9932, 0.3801, 0.6967], ["Al", 0.5082, 0.0963, 0.9771], ["Be", 0.6258, 0.7455, 0.0535], ["O", 0.9548, 0.1887, 0.986], ["Al", 0.3781, 0.0659, 0.3298], ["Be", 0.785, 0.3024, 0.6879], ["O", 0.9309, 0.5099, 0.427], ["O", 0.9849, 0.9316, 0.9535], ["Al", 0.1077, 0.9063, 0.8555], ["O", 0.0721, 0.1218, 0.5385], ["O", 0.0833, 0.9678, 0.71], ["O", 0.2219, 0.5867, 0.7163], ["O", 0.5902, 0.7567, 0.7816], ["O", 0.7132, 0.9205, 0.7711], ["O", 0.8367, 0.7664, 0.3005], ["O", 0.2365, 0.2724, 0.4385], ["O", 0.3982, 0.886, 0.3159], ["Be", 0.103, 0.5576, 0.652], ["O", 0.9397, 0.5288, 0.9659], ["Al", 0.4879, 0.892, 0.1745], ["Al", 0.6876, 0.7475, 0.3049], ["Al", 0.3531, 0.9265, 0.9857], ["Al", 0.0767, 0.2601, 0.1935], ["O", 0.1047, 0.4235, 0.5979], ["Al", 0.8176, 0.5182, 0.3191], ["O", 0.0993, 0.7392, 0.8482], ["O", 0.2662, 0.1245, 0.6266], ["O", 0.7945, 0.1665, 0.1853], ["Al", 0.2438, 0.7268, 0.7908], ["Al", 0.6175, 0.4806, 0.7869], ["O", 0.5945, 0.8253, 0.3985], ["Al", 0.8255, 0.4486, 0.9066], ["O", 0.5265, 0.4002, 0.1123], ["O", 0.2014, 0.5152, 0.4117], ["O", 0.5385, 0.6576, 0.9908], ["Al", 0.5088, 0.3821, 0.6009], ["O", 0.868, 0.3355, 0.8074], ["O", 0.5322, 0.4286, 0.9042], ["O", 0.4544, 0.0601, 0.4646], ["Al", 0.9852, 0.6319, 0.8539], ["Al", 0.0613, 0.5883, 0.4213], ["O", 0.5971, 0.2647, 0.306], ["O", 0.3821, 0.4205, 0.3078], ["Al", 0.442, 0.7755, 0.4349], ["O", 0.1191, 0.5309, 0.0952], ["O", 0.7514, 0.3479, 0.0068], ["Be", 0.9777, 0.0653, 0.9297], ["O", 0.8804, 0.5533, 0.1868], ["O", 0.1986, 0.3454, 0.2102], ["O", 0.3854, 0.6611, 0.8175], ["Be", 0.5036, 0.6977, 0.8629], ["O", 0.9573, 0.9875, 0.2863], ["Al", 0.7603, 0.0808, 0.5254], ["Be", 0.3747, 0.8707, 0.6534], ["O", 0.4982, 0.2288, 0.6417], ["Be", 0.2328, 0.5982, 0.1167], ["O", 0.5174, 0.5235, 0.6831], ["Al", 0.1708, 0.7798, 0.5293], ["O", 0.9975, 0.5319, 0.742], ["O", 0.3755, 0.2051, 0.2577], ["O", 0.5738, 0.1933, 0.8731], ["O", 0.7346, 0.5517, 0.8427], ["Al", 0.1123, 0.0364, 0.2696], ["O", 0.4483, 0.9776, 0.7064], ["Al", 0.892, 0.8178, 0.0002]]}, "structure_after_r2scan": {"lattice_angstrom": [[11.559, 0.101, 0.127], [0.101, 11.301, 0.263], [0.127, 0.263, 11.551]], "sites_fractional": [["Al", 0.5889, 0.9775, 0.4164], ["O", 0.7159, 0.059, 0.3667], ["O", 0.2807, 0.6605, 0.2206], ["Al", 0.2123, 0.1531, 0.9988], ["O", 0.7811, 0.3751, 0.3811], ["O", 0.6806, 0.5921, 0.3401], ["O", 0.0502, 0.2405, 0.76], ["O", 0.2807, 0.7496, 0.4239], ["Al", 0.7312, 0.7492, 0.8372], ["Al", 0.1448, 0.1198, 0.7314], ["O", 0.5167, 0.9445, 0.0105], ["O", 0.8665, 0.1634, 0.453], ["O", 0.3575, 0.0909, 0.9874], ["O", 0.9708, 0.3515, 0.1333], ["Al", 0.6019, 0.3155, 0.9909], ["O", 0.0775, 0.8889, 0.4884], ["O", 0.271, 0.8612, 0.887], ["Al", 0.5829, 0.8795, 0.6759], ["Be", 0.2849, 0.3087, 0.31], ["O", 0.8787, 0.3461, 0.5991], ["O", 0.1591, 0.0704, 0.8861], ["O", 0.257, 0.8133, 0.6587], ["Al", 0.4707, 0.5205, 0.0162], ["Al", 0.4195, 0.1013, 0.6142], ["Be", 0.5698, 0.5458, 0.4054], ["Al", 0.7976, 0.0246, 0.7376], ["Al", 0.991, 0.8358, 0.258], ["Al", 0.3638, 0.5475, 0.7007], ["O", 0.5938, 0.7813, 0.1765], ["O", 0.1417, 0.1238, 0.1395], ["Al", 0.2711, 0.8116, 0.261], ["O", 0.1407, 0.8874, 0.2414], ["Al", 0.4737, 0.3267, 0.2358], ["O", 0.5742, 0.4194, 0.4655], ["Be", 0.6552, 0.3445, 0.3891], ["O", 0.4707, 0.8053, 0.5806], ["Al", 0.6459, 0.1423, 0.2266], ["O", 0.2293, 0.061, 0.3764], ["O", 0.4589, 0.6223, 0.3975], ["Al", 0.861, 0.2658, 0.0785], ["Be", 0.2055, 0.1448, 0.4914], ["O", 0.0248, 0.1857, 0.3183], ["Al", 0.0209, 0.9816, 0.586], ["Al", 0.2131, 0.4163, 0.0663], ["Be", 0.9394, 0.219, 0.8468], ["Be", 0.9952, 0.1842, 0.4525], ["Be", 0.8673, 0.3984, 0.4797], ["O", 0.6575, 0.3583, 0.706], ["O", 0.346, 0.8666, 0.123], ["O", 0.728, 0.1579, 0.6692], ["O", 0.2111, 0.3037, 0.9752], ["Al", 0.8665, 0.1065, 0.3118], ["Al", 0.3262, 0.5678, 0.3404], ["O", 0.8856, 0.7442, 0.8487], ["O", 0.3513, 0.4283, 0.5981], ["O", 0.8707, 0.9883, 0.6073], ["O", 0.9588, 0.7692, 0.1163], ["Be", 0.9795, 0.4989, 0.0981], ["O", 0.7332, 0.7833, 0.9898], ["O", 0.6464, 0.9733, 0.56], ["O", 0.0846, 0.6567, 0.555], ["Al", 0.2268, 0.4001, 0.5172], ["Be", 0.9178, 0.6761, 0.2128], ["O", 0.5412, 0.0254, 0.2534], ["O", 0.5859, 0.1803, 0.085], ["O", 0.3225, 0.525, 0.0461], ["O", 0.0292, 0.6885, 0.3069], ["Be", 0.6056, 0.2235, 0.7345], ["O", 0.879, 0.0927, 0.8318], ["Al", 0.9922, 0.3775, 0.698], ["Al", 0.5136, 0.1007, 0.979], ["Be", 0.6187, 0.7485, 0.0504], ["O", 0.9499, 0.1844, 0.9881], ["Al", 0.3786, 0.0649, 0.3346], ["Be", 0.7844, 0.3001, 0.6888], ["O", 0.9296, 0.5087, 0.4274], ["O", 0.9827, 0.9305, 0.956], ["Al", 0.1143, 0.9111, 0.8669], ["O", 0.0733, 0.1279, 0.5422], ["O", 0.0828, 0.9732, 0.7232], ["O", 0.2197, 0.5867, 0.7195], ["O", 0.5888, 0.7422, 0.7756], ["O", 0.7104, 0.9047, 0.7706], ["O", 0.8306, 0.7685, 0.2857], ["O", 0.2385, 0.274, 0.439], ["O", 0.3964, 0.8914, 0.3173], ["Be", 0.1053, 0.5561, 0.654], ["O", 0.936, 0.5303, 0.9647], ["Al", 0.4892, 0.8988, 0.1755], ["Al", 0.6843, 0.7475, 0.2984], ["Al", 0.3584, 0.9301, 0.9843], ["Al", 0.0808, 0.26, 0.1927], ["O", 0.1069, 0.4221, 0.6029], ["Al", 0.8174, 0.5163, 0.3211], ["O", 0.1043, 0.7393, 0.8568], ["O", 0.2682, 0.1248, 0.6283], ["O", 0.7972, 0.1703, 0.1871], ["Al", 0.2459, 0.7253, 0.7956], ["Al", 0.6179, 0.4895, 0.7759], ["O", 0.5941, 0.8232, 0.3955], ["Al", 0.8259, 0.4557, 0.9001], ["O", 0.5228, 0.4001, 0.1068], ["O", 0.198, 0.5167, 0.411], ["O", 0.5304, 0.6645, 0.9909], ["Al", 0.5046, 0.3828, 0.5985], ["O", 0.8648, 0.3379, 0.8075], ["O", 0.5389, 0.4402, 0.9008], ["O", 0.4573, 0.0604, 0.4664], ["Al", 0.9937, 0.6317, 0.8528], ["Al", 0.0579, 0.5917, 0.4228], ["O", 0.6001, 0.2692, 0.3008], ["O", 0.3799, 0.4241, 0.3058], ["Al", 0.4423, 0.7745, 0.4349], ["O", 0.1159, 0.5381, 0.0908], ["O", 0.7526, 0.3558, 0.0056], ["Be", 0.9434, 0.0591, 0.9419], ["O", 0.8805, 0.5508, 0.1877], ["O", 0.1987, 0.3477, 0.2089], ["O", 0.3847, 0.652, 0.8171], ["Be", 0.4976, 0.6969, 0.8615], ["O", 0.9569, 0.9866, 0.2814], ["Al", 0.7629, 0.0753, 0.5292], ["Be", 0.3769, 0.8678, 0.6516], ["O", 0.4992, 0.228, 0.6442], ["Be", 0.2285, 0.604, 0.1165], ["O", 0.5133, 0.5231, 0.6739], ["Al", 0.1744, 0.7804, 0.5329], ["O", 0.9982, 0.5303, 0.7445], ["O", 0.3784, 0.2072, 0.2601], ["O", 0.5767, 0.2004, 0.8728], ["O", 0.735, 0.5648, 0.829], ["Al", 0.1132, 0.0366, 0.2775], ["O", 0.4501, 0.9709, 0.7056], ["Al", 0.8889, 0.8091, 0.9907]]}, "run_times": ["r²SCAN and HSE06 on the channel's crystal in our DFT code (8 atoms): 8 s on 16 vCPUs (Intel Xeon).", "melt and quench of the insulator on the channel with PET-MAD, 10 runs (300 atoms): 717 to 1,975 s each on 16 vCPUs (AMD EPYC, Intel Xeon).", "r²SCAN relaxation of the stack in our DFT code, 10 runs (396 atoms): 125 to 589 s each on 16 vCPUs (AMD EPYC, Intel Xeon).", "melt, quench and vibrations of the glass with PET-MAD, on its energy's gradient, 6 runs (134 atoms): 3,605 to 5,161 s each on 4 vCPUs (AMD EPYC).", "r²SCAN relaxation of the glass in our DFT code, 6 runs (134 atoms): 133 to 531 s each on 16 vCPUs (AMD EPYC, Intel Xeon).", "levels of the glass in our DFT code, once with HSE06 and twice with dielectric-dependent PBE0, 6 runs (134 atoms): 140 to 253 s each on 16 vCPUs (AMD EPYC)."]}